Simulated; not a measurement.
{"formula": "Na3AsS3", "space_group": "P2_13", "property": "refractive index and optical absorption", "method": {"name": "r²SCAN by independent particles, moved to HSE06's gap, without excitons, local fields, phonons or spin–orbit coupling", "program": "dft", "known_error": "In our tests on 54 crystals with direct gaps over 1.2 eV, it missed the refractive index measured below the gap by 3% on average, while Abbe numbers were about a quarter too high, and absorption near the edge was often only half the measured."}, "notes": ["The onsets share the error of HSE06's gap. In our tests on 150 semiconductors to which it gave 1 to 4 eV, HSE06 missed the measured gap by 0.3 eV on average, and was up to about 1 eV too narrow in ionic ones.", "Coordinates of k are in the reciprocal axes of the conventional cell.", "The remaining notes are on the crystal's structure and ground state.", "The gap in r²SCAN is typically 20 to 30% too narrow, by our tests."], "caution": "The crystal's structure or ground state is in some doubt; see the notes after the results.", "structure": {"cell": {"a": 8.533}, "sites": [["Na", "4a", 0.0814, 0.0814, 0.0814], ["Na", "4a", 0.3115, 0.3115, 0.3115], ["Na", "4a", 0.8183, 0.8183, 0.8183], ["As", "4a", 0.5278, 0.5278, 0.5278], ["S", "12b", 0.0016, 0.2245, 0.3948]], "relaxed_in": "r²SCAN", "starting_structure": "a measured one from the Crystallography Open Database"}, "values": {"refractive_index_at_long_wavelengths": 2.13, "electronic_permittivity": 4.54, "refractive_index_at_589_nm": 2.24, "abbe_number": 13, "onset_of_direct_absorption_at_1_per_μm_eV": 3.52, "onset_above_band_gap_eV": 0.09, "onset_of_direct_absorption_at_10_per_μm_eV": 3.53, "direct_absorption_at_589_nm_per_μm": 0, "efficiency_of_an_ideal_solar_cell_0.5_μm_thick_by_direct_absorption_percent": 1.1}, "ground_state": {"method": "r²SCAN", "program": "dft", "energy_above_hull_meV_per_atom": 0, "magnetic_order": "none"}, "notes_on_the_results": {"notes": ["Every transition is moved up by 0.57 eV, which makes the least direct gap 3.52 eV, as in HSE06. The band gap in HSE06 is 3.43 eV, and without phonons nothing is absorbed between the two.", "The transition across r²SCAN's least direct gap, at a point near k = (0.43, 0, 0.18), is weak: its Kane energy 2|p|²/m is 0.22 eV, as a mean over polarisations. Several states lie at each end, and the Kane energy is summed over those at one end. The first transition at that point whose mean Kane energy is 1 eV or more lies 0.62 eV higher. But absorption is strong just above that gap, so the transition across the least direct gap doesn't describe the edge.", "Up to 11 eV, the mean ε₂, smoothed, has peaks of 5.0 at 4.4 eV and 7.4 at 8.3 eV.", "The remaining notes are on the crystal's structure and ground state.", "Learned potentials relaxed some other structures of this formula and put them higher, and DFT didn't calculate them, so one may still be lower."]}, "run_times": {"this_property": ["HSE06 single point with band energies (28 atoms, 3×3×3 k-mesh, bands at 5 k-points): 1.9 min on 16 vCPUs (AMD EPYC).", "r²SCAN single point with independent-particle optics, 2 runs (28 atoms, 32 k-points): 32 s (1 k-point for the optics, 53 empty bands) and 9.6 min (116 empty bands) on 4 vCPUs (AMD EPYC).", "Together these used 71 vCPU-minutes."]}}